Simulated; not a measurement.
{"film": "amorphous In–Ga–Zn oxide (In:Ga:Zn = 10:1:1)", "defect": "one added H", "method": "Plane-wave PAW DFT in VASP 6.6.1, with the potentials In_d, Ga_d_GW, Zn, O and H, at 450 eV, in a periodic amorphous cell of about 72 metal atoms, made self-consistent at the one k-point (¼, ¼, ¼). Each run begins with a rough one in PBEsol, which in a charged cell gives a BRMIX warning, as it starts from neutral atoms. Every run is a single point at a structure that r²SCAN relaxed in our DFT code, in a cell that a learned potential had quenched. A defect's structure is a minimum from a search about one site. It needn't be the lowest there, nor its charge the stable one. The cell has one defect for about 100 O, and a uniform background cancels any charge. Its O are matched to the perfect film's by the least movement, which also names any vacant site, and a distance from the defect is from the nearest of that site and its H. r²SCAN and LAK are meta-GGAs, and HSE06 is a screened hybrid. A shift is a core electron's binding energy, as XPS sees it, less its element's mean in the perfect cell. An initial-state shift has no hole, and is that of the depth of r²SCAN's 1s level, for the metals too. A shift with the hole comes from the cost in total energy of taking an electron from one atom's O 1s, In 3d, Ga 2p or Zn 2p shell and out of the cell, while the valence electrons relax, without spin, and the atoms and the other core electrons are held. That cost less the 1s level's depth is set against its mean over eight O, or two atoms of that metal, drawn at random from the perfect cell, and the difference is added to the initial-state shift. A defect's cell is aligned with the perfect one on the levels of the half of the atoms that lie furthest from the defect. The atoms described are any hydroxyl's O, the nearest metal to any H on metal and, where electrons are trapped, the nearby metal or pair of metals whose spheres gain most s electrons in r²SCAN. Beside an H, those must also match the metals that hold the electrons in our DFT code. If that leaves no O or no metal, the most changed one is added, which is that within 4 Å whose 1s level the defect moves most, up or down. In, Ga and Zn count as bonded to O within 2.65, 2.35 and 2.5 Å, and to H within 2.45, 2.2 and 2.25, and H to O within 1.3.", "film's_making": "The film is modelled by 7 cubic, periodic and stoichiometric cells of 177 atoms, with no surface and no hydrogen of their own. A learned potential cooled each from a melt, at 30 K/ps from 1,900 to 700 K, at no pressure. Most compositions were cooled more slowly, but those like this one then tend to crystallise. 1 more of this film's cells was dropped for beginning to crystallise. r²SCAN relaxed the cells to zero pressure, though a cube keeps a shear stress of about 1 GPa, and aged them: it put a vacancy (neutral, and +2) or a proton at each O, or a hydride beside each metal atom, relaxed, undid that and relaxed again, and kept any form that was over 0.04 eV lower with no O–O or metal–metal bond. A wider search can still find lower ones. A sputtered or ALD film isn't made so, and its structure may differ.", "known_errors": "An initial-state shift can have the wrong sign beside a defect: in our first 450 or so defects, r²SCAN's hole added 0.4 to 1.0 eV at a hydroxyl, and took 0.3 to 1.0 eV from a metal with trapped electrons, 0.2 ± 0.1 from a hydride's metal and 0.1 ± 0.2 from an O beside a vacancy. Beside a charged defect that was alone, with no free carriers, the shifts would be roughly 0.2 eV higher for each positive charge and lower for each negative one, which can be 100% of them, and that isn't added. The few drawn atoms leave the zero of the shifts with a hole unsure by about 0.04 eV, or 8% of a shift of 0.5 eV. In five defects' cells, a cutoff of 600 eV or four k-points moved r²SCAN's shifts by at most 0.01 eV, or 2% of their mean size. Between gases, such shifts were within about 5% of those of PySCF with all electrons, though each metal had only two or three gases. No larger cell was tried, and no second code has repeated a film.", "lab_check": "Against hydroxyls' measured O 1s shifts in eight crystalline hydroxides and oxyhydroxides, r²SCAN's were 14% (0.16 eV) off on average, mostly too small, which passes our bar of 25%. LAK's and HSE06's were 12% off. In amorphous InGaZnO₄, ZnGa₂O₄ and ZnAl₂O₄, seven separations of O 1s from a metal's line, less the same in that metal's own oxide, were 92% (0.23 eV) off in r²SCAN, which misses that bar, though the sources themselves scatter by 0.1 to 0.3 eV. The shifts of metal–metal bonds in GaSe and InSe had the right sign and were 33% too small, but are too few for a test. No shift at a vacancy or a hydride was checked.", "series": "XPS shifts: added H atoms in amorphous In–Ga–Zn oxide (In:Ga:Zn = 10:1:1)", "cell": {"name": "cell 4, site 117", "atoms_with_no_defect": "In60 Ga6 Zn6 O105", "side_Å": 13.36, "film's_density_g/cm³": 6.57}, "charge": "−1", "hydrogen_is": "H on metal", "atoms_within_4_Å_of_the_defect_or_described_below,_by_their_numbers_in_this_cell,_xyz_in_Å": "H 177: 0.00 0.00 0.00; In 51: 0.17 -1.61 -0.90; In 59: -1.67 1.11 -1.09; O 117: -0.89 -0.31 -2.38; O 155: 2.41 -0.86 1.09; O 98: -1.46 -2.35 0.38; O 116: -0.22 1.42 2.42; In 38: 1.88 1.11 1.87; O 157: -0.84 2.83 -0.30; O 103: 1.43 1.82 -1.91; O 112: -3.02 0.28 0.20; Ga 61: -2.64 -1.25 1.17; O 89: 1.54 -1.31 -2.65; Ga 65: 0.94 3.21 -0.79; O 100: 0.99 -3.42 0.00; In 33: 0.77 0.51 -3.48; O 120: 1.99 3.02 0.72; In 25: -0.50 -0.53 3.67; O 84: -2.38 -0.71 2.91; In 17: -1.41 3.22 1.65; O 101: 0.29 -2.44 3.08; O 93: -0.47 -3.16 -2.39", "about_this_form": ["This form came from a search for H on metal, which usually isn't the lowest at this charge: in r²SCAN a hydroxyl beside a metal–metal bond is often lower."], "atoms": [{"line": "O 1s of atom 155", "is": "the most changed O within 4 Å", "neighbours_(and_how_many_O_each_metal_has)": "In at 2.12 Å (5 O), In at 2.18 Å (6 O), In at 2.26 Å (6 O)", "from_the_defect_Å": 2.78, "in_the_perfect_film": "In at 2.19 Å (6 O), In at 2.20 Å (5 O), In at 2.25 Å (6 O)", "moved_from_there_Å": 0.68, "initial-state_shift_in_r²SCAN_eV": -0.25, "of_which_the_change_from_the_perfect_film_eV": -0.25, "shift_with_the_hole_eV": {"r²SCAN": -0.43, "LAK": -0.41, "HSE06": -0.44}}, {"line": "In 3d of atom 51", "is": "the nearest metal to an H on metal", "neighbours": "O at 2.19, 2.20, 2.24, 2.24 and 2.24 Å; H at 1.85 Å; nearest metal In at 3.28 Å", "from_the_defect_Å": 1.85, "in_the_perfect_film": "O at 2.12, 2.16, 2.16, 2.21, 2.25 and 2.40 Å; nearest metal In at 3.33 Å", "moved_from_there_Å": 0.35, "initial-state_shift_in_r²SCAN_eV": 0.09, "of_which_the_change_from_the_perfect_film_eV": 0.15, "shift_with_the_hole_eV": {"r²SCAN": -0.04, "LAK": -0.04, "HSE06": -0.06}}], "other_atoms_within_4_Å": {"columns": "the atom (and its neighbours), its distance from the defect in Å, its initial-state shift in r²SCAN, and the change in that from the perfect film, in eV", "rows": ["In 59 (4 O and 1 H, was 4 O) 2.28 0.20 0.10", "O 117 (In4, was In3) 2.57 -0.22 -0.02", "O 98 (In2Ga) 2.80 -0.21 -0.11", "O 116 (In4) 2.82 -0.19 -0.03", "In 38 (6 O) 2.88 0.24 0.12", "O 157 (In2Ga) 2.97 0.80 -0.06", "O 103 (In2Ga) 3.00 0.14 0.11", "O 112 (In2Ga) 3.04 0.08 -0.07", "Ga 61 (4 O) 3.15 -0.19 0.01", "O 89 (In3Zn) 3.33 0.10 0.04", "Ga 65 (4 O) 3.44 0.35 0.04", "O 100 (In4) 3.56 0.08 0.04", "In 33 (5 O) 3.60 -0.13 0.05", "O 120 (In3Ga) 3.68 0.41 0.02", "In 25 (6 O) 3.74 -0.10 -0.08", "O 84 (In2Ga) 3.83 -0.12 0.07", "In 17 (5 O) 3.88 0.47 0.03", "O 101 (In4) 3.94 -0.02 -0.03", "O 93 (In4) 3.99 0.23 0.17"]}, "initial-state_shifts_in_r²SCAN_of_the_cell's_105_O": {"mean_change_from_the_perfect_film_of_the_13_within_4_Å_eV": -0.01, "greatest_eV": {"here": 0.8, "at_the_same_sites_in_the_perfect_film": 0.85}, "number_over_+0.8_eV": {"here": 0, "at_the_same_sites_in_the_perfect_film": 1}}, "rough_addition_to_the_shifts_beside_the_defect_if_it_were_alone,_with_no_background_or_free_carriers,_as_a_point_charge_in_the_film's_calculated_static_permittivity_eV": -0.17, "mean_seconds_for_one_hole_on_16_vCPUs,_with_the_last_two_starting_from_r²SCAN's_orbitals": {"the start in PBEsol": 328, "r²SCAN": 646, "LAK": 779, "HSE06": 3582}, "run_times": ["r²SCAN ground state, with core levels and field gradients, in VASP, 2 runs (177 to 178 atoms): 661 to 814 s each on 16 vCPUs (Intel Xeon).", "single points with a core hole in r²SCAN, then LAK, then HSE06, in VASP, 2 runs (178 atoms): 4,837 to 5,838 s each on 16 vCPUs (AMD EPYC, Intel Xeon).", "LAK ground state, with core levels and field gradients, in VASP (178 atoms): 1,105 s on 16 vCPUs (AMD EPYC).", "HSE06 ground state, with core levels and field gradients, in VASP (178 atoms): 3,601 s on 16 vCPUs (AMD EPYC)."]}